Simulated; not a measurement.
{"formula": "TiPdIn", "space_group": "Cmcm", "property": "magnetic ground state among collinear orders", "method": {"name": "r²SCAN", "program": "dft", "known_error": "On metals with no moment on V to Ni or in an f shell in our tests, it told rightly whether a magnet has a net moment or is an antiferromagnet in 4 of 7, gave moments to 7 of 18 that have no magnetic order, and made weak magnets' moments several times too large. Its competing phases and elements may have used any of our builds. Put on one zero, their energies agreed within 0.13 meV per atom in nine of ten, but about one magnetic run in fifty ended in another state."}, "notes": ["The moments are spins alone, and a site's is that within a sphere whose radius is about 0.4 of its atom's shortest bond.", "r²SCAN can give a metal moments that are too large, or that the real one lacks, and can choose the wrong order."], "caution": "Some of these results are doubtful; see the notes after them.", "structure": {"cell": {"a": 4.36, "b": 11.1, "c": 4.321}, "sites": [["Ti", "4c", 0, 0.0921, 0.25], ["Pd", "4c", 0, 0.7561, 0.25], ["In", "4c", 0, 0.406, 0.25]], "relaxed_in": "r²SCAN", "starting_structure": "a calculated one from the Alexandria database"}, "values": {"magnetic_order": "antiferromagnetic", "kind_of_order_is_decided_in_this_method": false, "net_moment_μB_per_formula_unit": 0.0, "site_moments_μB": {"Ti": [0.67, -0.67], "Pd": [0.04, -0.04]}, "list_of_orders": [{"order": "parallel spins", "energy_meV_per_magnetic_atom": 0}, {"order": "the ground state's order (spins opposed in none of the Ti–Ti pairs at 2.98 Å, none at 4.29 Å and all at 4.72 Å)", "energy_meV_per_magnetic_atom": 5.5}, {"order": "spins opposed in none of the Ti–Ti pairs at 2.98 Å, all at 4.29 Å and half at 4.72 Å", "energy_meV_per_magnetic_atom": 7.1}, {"order": "spins opposed in 1/4 of the Ti–Ti pairs at 2.98 Å, none at 4.29 Å and 1/4 at 4.72 Å", "energy_meV_per_magnetic_atom": 17.5}]}, "ground_state": {"method": "r²SCAN", "program": "dft", "energy_above_hull_meV_per_atom": 22}, "notes_on_the_results": {"notes": ["By their coarse meshes of k-points, the list's energies can be several meV off.", "Another structure of this formula, one built by analogy with a form of TiPdGa, in space group P6_3/mmc, lies 12 meV per atom below the crystal.", "The magnetic order is undecided, since the lowest states are too close to rank with confidence. One of them has a net moment of 0.7 μB per formula unit, and the values are for another. Spins are parallel out to 4.36 Å, and opposed in all of the Ti–Ti pairs at 4.66 Å and in none at 5.28 Å. The spins form alternating (100) layers, 2.2 Å apart.", "This is the lowest state found from 11 collinear starts. The list's distances and energies, per Ti, are from rougher runs with fewer k-points, on the structure relaxed from parallel spins. With the two compared states relaxed and with the full k-points, this state lies 1.5 meV per Ti below parallel spins. The list leaves out further states, from +27 up."]}}